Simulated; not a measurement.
{"formula": "CoP", "space_group": "Pnma", "property": "Bader charges", "method": {"name": "r²SCAN, with Bader's analysis of the density", "program": "our DFT code", "known_error": "In our tests on over 100 crystals, our DFT code's and VASP's mean charges of an element differed by 0.01 e in the median, and by about 0.3 e at most, in perchlorates, where our DFT code's match a calculation with all the electrons."}, "notes": ["A Bader charge is not an oxidation state: in a salt it's usually smaller, and in an alloy it also counts how the atoms share the space.", "Our own script averages the atoms' charges, and gives any maximum of the density on a bond between two like atoms of a non-metal or metalloid to those atoms.", "Electrons between the atoms, as in an electride, count as an atom's unless the density has a maximum there."], "caution": "The crystal's structure or ground state is in some doubt; see the notes after the results.", "values": {"mean_charges_e": {"Co": 0.25, "P": -0.25}, "mean_basin_volumes_Å3": {"Co": 9.4, "P": 13.2}}, "structure": {"cell": {"a": 5.004, "b": 3.259, "c": 5.546}, "sites": [["Co", "4c", -0.0016, 0.25, 0.2014], ["P", "4c", 0.1923, 0.25, 0.581]], "relaxed_in": "r²SCAN", "starting_structure": "a measured one from the Crystallography Open Database"}, "ground_state": {"method": "r²SCAN", "program": "our DFT code", "energy_above_hull_meV_per_atom": 0, "magnetic_order": "ferromagnetic"}, "notes_on_the_results": {"notes": ["The remaining notes are on the crystal's structure and ground state.", "Learned potentials relaxed some other structures of this formula and put them higher, and DFT didn't calculate them, so one may still be lower.", "DFT often gives a metal weak moments that the real one lacks, so this one's may not be real."]}, "run_times": {"this_property": ["Our DFT code, r²SCAN single point with Bader charges (8 atoms, 1,152 k-points, spin-polarised): 45 s on 16 vCPUs (AMD EPYC)."]}}